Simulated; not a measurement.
{"formula": "KRhF4", "space_group": "C2/c", "property": "spin–orbit splittings at the band edges", "method": {"name": "r²SCAN with spin–orbit coupling", "program": "dft", "known_error": "In our tests on 11 semiconductors with no atom heavier than tellurium, r²SCAN's split-off energies were typically 5% under the measured ones (in Carrier and Wei, arXiv:cond-mat/0403409), while its gaps are usually too narrow, and its spin splittings have had only one test against measurement (Sakano et al., arXiv:1205.3005)."}, "notes": ["The bands, and so the gap, were made self-consistent with spin–orbit coupling, with no atom moved.", "The crystal has an inversion, which with time reversal keeps every level twofold, so no band's spins are split.", "Coordinates of k are in the reciprocal axes of the conventional cell.", "The remaining notes are on the crystal's structure and ground state.", "In our tests on compounds of Rh, Ir, Pd, Pt or Au with oxygen or a halogen, the gap in r²SCAN was typically 30 to 50% narrower than HSE06's, which may itself be too wide."], "structure": {"cell": {"a": 13.917, "b": 5.138, "c": 5.147, "beta": 112.49}, "sites": [["K", "4e", 0, 0.2373, 0.25], ["Rh", "4c", 0.25, 0.25, 0], ["F", "8f", 0.1013, 0.3254, 0.8891], ["F", "8f", 0.2082, 0.0844, 0.6239]], "relaxed_in": "r²SCAN", "starting_structure": "a calculated one from the Open Quantum Materials Database"}, "values": {"r²SCAN_gap_without_the_coupling_eV": 1.43, "r²SCAN_gap_with_the_coupling_eV": 1.39, "valence_top_at": "zone-boundary point k = (1, 0, 0)", "conduction_bottom_at": "zone-boundary point k = (1, 0, 0)", "valence_spin_splitting_meV": 0, "valence_spin_splitting_coefficient_α_eV_Å": 0, "conduction_spin_splitting_meV": 0, "conduction_spin_splitting_coefficient_α_eV_Å": 0}, "ground_state": {"method": "r²SCAN", "program": "dft", "energy_above_hull_meV_per_atom": 10, "magnetic_order": "none"}, "notes_on_the_results": {"notes": ["Without the coupling, neither edge is a threefold level that lies clear of the other bands, so no split-off energy is given."]}, "run_times": {"this_property": ["r²SCAN+SOC single point with band energies (12 atoms, 60 k-points, with a search for the band edges over many further k-points): 11 s on 16 vCPUs (Intel Xeon)."]}}